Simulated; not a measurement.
{"formula": "CsLiTiSe3", "space_group": "Cmcm", "property": "spin–orbit splittings at the band edges", "method": {"name": "r²SCAN with spin–orbit coupling", "program": "dft", "known_error": "In our tests on 11 semiconductors with no atom heavier than tellurium, r²SCAN's split-off energies were typically 5% under the measured ones (in Carrier and Wei, arXiv:cond-mat/0403409), while its gaps are usually too narrow, and its spin splittings have had only one test against measurement (Sakano et al., arXiv:1205.3005)."}, "notes": ["The bands, and so the gap, were made self-consistent with spin–orbit coupling, with no atom moved.", "The crystal has an inversion, which with time reversal keeps every level twofold, so no band's spins are split.", "Coordinates of k are in the reciprocal axes of the conventional cell."], "caution": "The crystal's structure or ground state is in some doubt; see the notes after the results.", "values": {"r²SCAN_gap_without_the_coupling_eV": 1.05, "r²SCAN_gap_with_the_coupling_eV": 1.04, "valence_top_at": "zone-boundary point k = (0, 1, 0)", "conduction_bottom_at": "Γ", "valence_spin_splitting_meV": 0, "valence_spin_splitting_coefficient_α_eV_Å": 0, "conduction_spin_splitting_meV": 0, "conduction_spin_splitting_coefficient_α_eV_Å": 0}, "structure": {"cell": {"a": 7.202, "b": 12.791, "c": 7.008}, "sites": [["Cs", "4c", 0, 0.2405, 0.25], ["Li", "4c", 0, 0.9331, 0.25], ["Ti", "4c", 0, 0.5547, 0.25], ["Se", "4c", 0, 0.7348, 0.25], ["Se", "8e", 0.2628, 0, 0]], "relaxed_in": "r²SCAN+rVV10", "starting_structure": "a calculated one, made by putting other elements into a structure from the Materials Project or the Crystallography Open Database and relaxing it with the learned potential PET-OMat"}, "ground_state": {"method": "r²SCAN+rVV10", "program": "dft", "energy_above_hull_meV_per_atom": 26, "magnetic_order": "none"}, "notes_on_the_results": {"notes": ["Without the coupling, neither edge is a threefold level that lies clear of the other bands, so no split-off energy is given.", "The remaining notes are on the crystal's structure and ground state.", "At its size, the gap in r²SCAN+rVV10 is typically 20 to 40% too narrow, by our tests, and can be under half the real one."]}, "run_times": {"this_property": ["r²SCAN single point, 2 runs (12 atoms): 10 s (36 k-points) and 33 s (120 k-points) on 4 vCPUs (Intel Xeon).", "r²SCAN single point with band energies (12 atoms, 36 k-points, bands at 56 k-points): 12 s on 16 vCPUs (Intel Xeon).", "r²SCAN single point with band energies (12 atoms, 36 k-points, bands at 21 k-points): 21 s on 4 vCPUs (Intel Xeon).", "r²SCAN+SOC single point with band energies (12 atoms, 36 k-points, with a search for the band edges over many further k-points): 6 s on 16 vCPUs (AMD EPYC).", "Together these used 9.1 vCPU-minutes."]}}